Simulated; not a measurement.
{"formula": "ZrTi2O6", "space_group": "Cm", "property": "effective masses", "method": {"name": "r²SCAN without spin–orbit coupling or phonons, as the bare bands' conductivity masses, averaged over each edge's carriers at 300 K", "program": "The DFT code and BoltzTraP2 26.3.1", "known_error": "We have no test on bands as narrow as its holes', whose masses depend strongly on the functional, and whose real carriers often hop as small polarons, while in our tests the electrons' masses of 12 semiconductors were 8% off HSE06's."}, "notes": ["A carrier's mass is the harmonic mean over directions.", "The distance to the next band is the least at one k-point, among the states within 0.1 eV of the edge.", "The remaining notes are on the crystal's structure and ground state.", "In a wide-gap oxide of Ti, V, Nb, Ta, Mo or W, the gap in r²SCAN is typically 0 to 15% below the measured edge of absorption, by our tests."], "structure": {"cell": {"a": 9.819, "b": 3.653, "c": 6.625, "beta": 118.86}, "sites": [["Zr", "2a", 0, 0, 0], ["Ti", "2a", 0.1547, 0, 0.6007], ["Ti", "2a", 0.7991, 0, 0.3573], ["O", "2a", 0.2382, 0, 0.3471], ["O", "2a", 0.3344, 0, 0.8723], ["O", "2a", 0.6215, 0, 0.0568], ["O", "2a", 0.6812, 0, 0.5496], ["O", "2a", 0.9464, 0, 0.2632], ["O", "2a", 0.9913, 0, 0.6725]], "relaxed_in": "r²SCAN", "starting_structure": "a calculated one from the Alexandria database"}, "values": {"electron_mass_mₑ": 2.5, "electron_masses_by_direction_mₑ": {"along b": 1.2, "at 7° from c": 4.5, "at 7° from the normal to the bc plane": 6.8}, "electron_density_of_states_mass_mₑ": 3.5, "effective_density_of_conduction_states_at_300_K_per_cm3": 1.7e+20, "conduction_bottom_at": "Γ", "distance_to_the_next_conduction_band_eV": 0.44, "hole_mass_mₑ": 3.9, "hole_masses_by_direction_mₑ": {"at 23° from the normal to the ab plane": 2.2, "along b": 5.5, "at 23° from a": 6.9}, "hole_density_of_states_mass_mₑ": 5.5, "effective_density_of_valence_states_at_300_K_per_cm3": 3.3e+20, "valence_top_at": "Γ", "distance_to_the_next_valence_band_eV": 0.14}, "ground_state": {"method": "r²SCAN", "program": "dft", "energy_above_hull_meV_per_atom": 45, "magnetic_order": "none"}, "notes_on_the_results": {"notes": ["The remaining notes are on the crystal's structure and ground state.", "Another structure of this formula, one from the Materials Project in space group P1, lies 12 meV per atom below the crystal."]}, "run_times": {"this_property": ["r²SCAN single point with band energies (9 atoms, 108 k-points, bands at 144 k-points): 14 s on 4 vCPUs (AMD EPYC).", "r²SCAN single point with band energies, 4 runs (9 atoms, 108 k-points): from 5 s (bands at 256 k-points) to 11 s (bands at 320 k-points) on 16 vCPUs (AMD EPYC), summing to 32 s.", "BoltzTraP2, band interpolation and Boltzmann transport (9 atoms, 4 bands, 663 irreducible k-points): 16 s on 4 vCPUs (Intel Xeon).", "Together these used 11 vCPU-minutes."]}}